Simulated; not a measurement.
{"formula": "K2MnUTe4", "space_group": "P2/m", "property": "magnetic ground state among collinear orders", "method": {"name": "r²SCAN+rVV10", "program": "dft", "known_error": "On compounds of Ce, Yb and the actinides in our tests, it told rightly whether a magnet has a net moment or is an antiferromagnet in 29 of 41, and gave moments to 30 of 43 that have no magnetic order. Its competing phases and elements may have used any of our builds. Put on one zero, their energies agreed within 0.13 meV per atom in nine of ten, but about one magnetic run in fifty ended in another state."}, "notes": ["The moments are spins alone, and a site's is that within a sphere whose radius is about 0.4 of its atom's shortest bond.", "A label such as Te1 counts that element's sites, in the structure's order.", "The values with spin–orbit coupling rest on a further run, with no atom moved and the spins started along c. All the others leave it out. A small change in an actinide's spin doesn't show that the coupling matters little.", "The polarisation is averaged over about 0.1 eV.", "A partly filled 5f shell has several states in r²SCAN, and a calculation can end in one that is up to 0.1 eV per atom above the lowest, with another gap and another ranking of the magnetic orders. In our tests, r²SCAN's volumes for metals with moments on uranium ran from 4% too small to 7% too large.", "The moments on uranium are the spins alone, without the orbital moment, which opposes the spin and is usually as large or larger. The real moments on uranium, and their order, may be quite different, and in many such metals they vanish.", "r²SCAN+rVV10 can give a metal moments that are too large, or that the real one lacks, and can choose the wrong order."], "caution": "Some of these results are doubtful; see the notes after them.", "structure": {"cell": {"a": 7.558, "b": 4.415, "c": 8.49, "beta": 107.89}, "sites": [["K", "1a", 0, 0, 0], ["K", "1e", 0.5, 0.5, 0], ["Mn", "1f", 0, 0.5, 0.5], ["U", "1g", 0.5, 0, 0.5], ["Te", "2m", 0.2232, 0, 0.6971], ["Te", "2n", 0.258, 0.5, 0.2885]], "relaxed_in": "r²SCAN+rVV10", "starting_structure": "a calculated one from the Alexandria database"}, "values": {"magnetic_order": "ferromagnetic", "kind_of_order_is_decided_in_this_method": false, "net_moment_μB_per_formula_unit": 7.0, "magnetisation_T": 0.3, "site_moments_μB": {"Mn": 4.52, "U": 2.28, "Te1": -0.04, "Te2": -0.06}, "spin_polarisation_at_fermi_level_percent": 100, "whole_band_gap_of_the_insulating_spin_eV": 1.87, "with_spin_orbit": {"sizes_of_spin_moments_μB": {"Mn": 4.52, "U": 2.14}, "net_spin_moment_μB_per_formula_unit": 6.92}, "without_it_on_the_same_k_points": {"sizes_of_spin_moments_μB": {"Mn": 4.52, "U": 2.29}, "net_spin_moment_μB_per_formula_unit": 7.0}, "list_of_orders": [{"order": "parallel spins", "energy_meV_per_magnetic_atom": 0}, {"order": "spins opposed in none of the Mn–U pairs at 4.38 Å, none of the Mn–Mn pairs at 4.42 Å and all of the Mn–U pairs at 8.46 Å", "energy_meV_per_magnetic_atom": 0.1}, {"order": "spins opposed in 1/4 of the Mn–U pairs at 4.38 Å, half of the Mn–Mn pairs at 4.42 Å and 1/4 of the Mn–U pairs at 8.46 Å", "energy_meV_per_magnetic_atom": 2.5}, {"order": "Mn opposed to U (spins opposed in all of the Mn–U pairs at 4.38 Å, none of the Mn–Mn pairs at 4.42 Å and all of the Mn–U pairs at 8.46 Å)", "energy_meV_per_magnetic_atom": 30}]}, "ground_state": {"method": "r²SCAN+rVV10", "program": "dft", "energy_above_hull_meV_per_atom": 45}, "notes_on_the_results": {"notes": ["By their coarse meshes of k-points, the list's energies can be several meV off.", "The magnetic order is undecided, since the lowest states are too close to rank with confidence. One of them has opposed spins and no net moment, and the values are for another.", "This is the lowest state found from seven collinear starts. The list's distances and energies, per Mn or U atom, are from rougher runs with fewer k-points, on the structure relaxed from parallel spins. With the full k-points, and relaxed only where that promised a gain, the best other state lies 0.1 meV per Mn or U atom higher. The list leaves out further states, from +14.5 up.", "It is a half-metal, with its gap in the minority spin. DFT can miss strong correlation in the 5f bands of uranium, so the real states at the Fermi level may be quite different."]}}